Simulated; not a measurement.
{"formula": "Mn2FeSnO6", "space_group": "P1", "property": "magnetic ordering temperature, exchange couplings and magnons", "method": {"name": "r²SCAN linear response, with a classical Monte Carlo", "program": "The DFT code and UppASD 6.0.2"}, "notes": ["The spins are turned slightly, with all the electrons free to relax, and the energy is mapped on E = −Σ J e·e over pairs of unit vectors, so a positive J favours parallel spins.", "The response leaves out the U with which the crystal was relaxed.", "The Curie–Weiss temperature is much rougher than an ordering temperature, and can have the wrong sign where couplings compete.", "A coupling's neighbours are the number of such pairs that an atom of its first site has, on average.", "An element's sites are numbered as they come in the structure.", "The values leave out spin–orbit coupling.", "The remaining notes are on the crystal's structure and ground state.", "In our tests on oxides, the gap in r²SCAN with a U missed measured ones by 0.5 eV on average, and was about as often too wide as too narrow.", "r²SCAN+U can choose the wrong magnetic order, or give one to a crystal that really has none."], "caution": "Some of these results are doubtful; see the notes after them.", "structure": {"cell": {"a": 5.2, "b": 5.17, "c": 5.504, "alpha": 89.78, "beta": 117.76, "gamma": 118.32}, "sites": [["Mn", "1a", 0, 0, 0], ["Mn", "1a", -0.017, 0.4958, 0.4709], ["Fe", "1a", 0.5619, 0.7878, 0.3562], ["Sn", "1a", 0.569, 0.2875, 0.8526], ["O", "1a", 0.0875, 0.41, 0.1849], ["O", "1a", 0.0888, 0.2127, 0.6635], ["O", "1a", 0.4743, 0.0664, 0.1502], ["O", "1a", 0.4886, 0.9038, 0.6608], ["O", "1a", 0.7816, 0.5822, 0.6595], ["O", "1a", 0.7654, 0.6746, 0.1784]], "relaxed_in": "r²SCAN+U (U = 1.7 eV on Mn and 2.5 eV on Fe)", "starting_structure": "a calculated one from the Alexandria database"}, "values": {"curie_temperature_K": null, "mean_field_temperature_K": null, "curie_weiss_temperature_K": -392, "model_keeps_the_order": true, "magnon_bandwidth_meV": 50, "spin_wave_stiffness_meV_Å2": 70, "exchange_stiffness_pJ_per_m": 1.0, "mean_spins_with_what_they_induce_μB": {"Mn1": 4.71, "Mn2": 4.07, "Fe": 4.78}, "chief_couplings": [{"pair": "Mn1–Fe", "distance_Å": 3.01, "neighbours": 1, "spins": "opposed", "J_meV": -7.1}, {"pair": "Mn1–Fe", "distance_Å": 3.36, "neighbours": 1, "spins": "opposed", "J_meV": -45.6}, {"pair": "Mn1–Fe", "distance_Å": 3.47, "neighbours": 1, "spins": "opposed", "J_meV": -24.8}, {"pair": "Mn1–Fe", "distance_Å": 3.52, "neighbours": 1, "spins": "opposed", "J_meV": -25.8}, {"pair": "Mn2–Fe", "distance_Å": 3.03, "neighbours": 1, "spins": "opposed", "J_meV": -1.3}, {"pair": "Mn2–Fe", "distance_Å": 3.05, "neighbours": 1, "spins": "opposed", "J_meV": -3.9}, {"pair": "Mn2–Fe", "distance_Å": 3.12, "neighbours": 1, "spins": "opposed", "J_meV": -6.8}, {"pair": "Mn1–Mn2", "distance_Å": 3.83, "neighbours": 1, "spins": "parallel", "J_meV": -9.3}, {"pair": "Mn1–Mn2", "distance_Å": 3.86, "neighbours": 2, "spins": "parallel", "J_meV": 3.2}, {"pair": "Mn1–Mn2", "distance_Å": 3.98, "neighbours": 1, "spins": "parallel", "J_meV": -11.4}]}, "ground_state": {"method": "r²SCAN+U", "program": "dft", "energy_above_hull_meV_per_atom": 73, "magnetic_order": "ferrimagnetic"}, "notes_on_the_results": {"notes": ["In this calculation it is an insulator, with a gap of 0.37 eV. That is judged on a k-mesh, between whose points so narrow a gap may close.", "All of one atom's couplings add up to: Mn1 +95.9, Mn2 +11.9, Fe +116 meV. In such a sum each counts as positive where it favours this order. The model fades them out between 7 and 14 Å, and each sum is of the faded ones, though the chief couplings are given whole. In the model, parallel spins lie 85 meV per spin above this order, with the structure held.", "In the model this order is stable against every small turn, so no spiral, canting or other order lies lower.", "In a classical Monte Carlo (UppASD) it orders at 194 K, against 391 K in mean field. In one direction the order has next to no stiffness, so the Monte Carlo's figure depends much on the shape of the sample that was simulated, and isn't given as a value. In a ferrimagnet the Curie–Weiss temperature describes only the susceptibility far above the transition, and says little about the transition itself. But the spins that order there have next to no net moment, which lies on others that would order lower, so that is no Curie temperature.", "The magnons are from linear spin-wave theory without anisotropy. Their stiffness is the geometric mean of three principal values that run from 5.1 to 330 meV Å².", "The response is on a k-mesh of 294 points, with a smearing of 0.05 eV.", "With the same couplings, quantum spins that all had one S would have mean-field and Curie–Weiss temperatures (S + 1)/S times as large as these classical ones. But the model's moments differ in size, and if the real spins do too, no such factor holds.", "For Cr, Mn, Fe and Ni, r²SCAN's couplings are usually too strong (judging by Alaei et al., arXiv:2504.15764). Classical spins order too low, which partly hides that in the temperature."]}, "run_times": {"this_property": ["r²SCAN single point (10 atoms, 150 k-points, spin-polarised, light settings): 10 s on 16 vCPUs (AMD EPYC).", "r²SCAN single point with exchange couplings (10 atoms, 294 k-points, spin-polarised): 6.9 min on 16 vCPUs (Intel Xeon).", "UppASD, classical Heisenberg Monte Carlo temperature scan with the model's ground state and spin waves (3 spins and 462 couplings per cell, supercells of some thousands of spins): 3.5 min on 2 vCPUs (AMD EPYC).", "Together these used 2.0 vCPU-hours."]}}